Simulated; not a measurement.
{"formula": "TaMnGaC", "space_group": "P-3m1", "property": "magnetic moments under pressure", "method": {"name": "r²SCAN, from cells of slightly less and more volume with the shape and atoms relaxed, at 0 K", "program": "dft", "known_error": "In our tests of r²SCAN on three strongly magnetic metals, the net moment's fall with pressure was within 12% of the measured one in two of them, but three times too small in YFe₂, and in 29 crystals whose d ln m/d ln V was 1 or more, another meta-GGA found no magnetic order in half, and typically differed by a factor of two in the rest."}, "notes": ["The values leave out spin–orbit coupling.", "The remaining notes are on the crystal's structure and ground state.", "r²SCAN can give a metal moments that are too large, or that the real one lacks, and can choose the wrong order."], "caution": "The crystal's structure or ground state is in some doubt; see the notes after the results.", "values": {"log_moment_slope_with_log_volume": 1.03, "hydrostatic_bulk_modulus_GPa": 178}, "structure": {"cell": {"a": 3.028, "c": 12.959}, "sites": [["Ta", "2d", "1/3", "2/3", 0.0978], ["Mn", "2d", "1/3", "2/3", 0.4233], ["Ga", "2d", "1/3", "2/3", 0.7323], ["C", "1a", 0, 0, 0], ["C", "1b", 0, 0, 0.5]], "relaxed_in": "r²SCAN", "starting_structure": "a calculated one from the Open Quantum Materials Database"}, "ground_state": {"method": "r²SCAN", "program": "dft", "energy_above_hull_meV_per_atom": 115, "magnetic_order": "ferromagnetic", "kind_of_order_is_decided_in_this_method": false}, "notes_on_the_results": {"notes": ["With 2% less and more volume (steps of 0.02 in ln V), and the shape and atoms relaxed, in the same magnetic order, the pressure changes by +3.72 and −3.39 GPa, which is a bulk modulus of 178 GPa. Each 1% of volume changes a by 0.32% and c by 0.36%.", "The integral of the spin density's size, which is 0.76 μB per atom, changes by −2.05% when squeezed and by +2.08% when stretched, so d ln m/d ln V is 1.03. The net moment changes by −0.034 and +0.031 μB per formula unit.", "The remaining notes are on the crystal's structure and ground state.", "The magnetic order is undecided, since the lowest states are too close to rank with confidence."]}, "run_times": {"this_property": ["r²SCAN relaxation in a fixed cell, 5 runs (8 atoms, 972 k-points, spin-polarised): from 9 s to 24 s (both of those: 2 steps) on 16 vCPUs, summing to 75 s."]}}